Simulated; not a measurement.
{"formula": "SiO2", "space_group": "I-42d", "property": "Bader charges", "method": {"name": "r²SCAN, with Bader's analysis of the density", "program": "our DFT code", "known_error": "In our tests on over 100 crystals, our DFT code's and VASP's mean charges of an element differed by 0.01 e in the median, and by about 0.3 e at most, in perchlorates, where our DFT code's match a calculation with all the electrons."}, "notes": ["A Bader charge is not an oxidation state: in a salt it's usually smaller, and in an alloy it also counts how the atoms share the space.", "Our own script averages the atoms' charges, and gives any maximum of the density on a bond between two like atoms of a non-metal or metalloid to those atoms.", "The remaining notes are on the crystal's structure and ground state.", "A real form can lie above another if it is made at high pressure or temperature. DFT can also misrank two forms, as r²SCAN puts rutile above anatase, and hcp Co above bcc.", "The gap in r²SCAN is typically 20 to 30% too narrow, by our tests."], "caution": "The crystal's structure or ground state is in some doubt; see the notes after the results.", "structure": {"cell": {"a": 4.949, "c": 7.313}, "sites": [["Si", "4a", 0, 0, 0], ["O", "8d", 0.0977, 0.25, 0.125]], "relaxed_in": "r²SCAN", "starting_structure": "a calculated one from the Materials Project"}, "values": {"mean_charges_e": {"Si": 3.37, "O": -1.68}, "mean_basin_volumes_Å3": {"Si": 2.7, "O": 18.9}}, "ground_state": {"method": "r²SCAN", "program": "our DFT code", "energy_above_hull_meV_per_atom": 6, "magnetic_order": "none"}, "notes_on_the_results": {"notes": ["The basins leave out 9% of the cell, where the density is under 0.001 electrons per bohr³.", "The remaining notes are on the crystal's structure and ground state.", "The crystal lies 6 meV per atom above another structure of this formula, a measured one (COD 9005017) in space group P3_221."]}, "run_times": {"this_property": ["Our DFT code, r²SCAN single point with Bader charges (6 atoms, 432 k-points): 6 s on 4 vCPUs (Intel Xeon)."]}}